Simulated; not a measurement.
{"reaction": "[VO(OH)₃] + H₂O + e⁻ ⇌ [VO(OH)₃(H₂O)]⁻", "what": "Reduction of V(V) with only water's ligands, at a net charge of 0, to V(IV), with no proton", "about": "An equilibrium in water at 25 °C and infinite dilution, of the sort that decides what wet etches, cleans and polishes dissolve and keep in solution. A complex here has one central atom, and is given in its lowest form found, with whatever number of bound waters that has. Ions and ligands are crossed to fill series, so many of these species would really precipitate, polymerise or react further, or form too slowly to be seen, and none of that is considered.", "series": ["Reduction of M(V) with only water's ligands, at a net charge of 0, to M(IV), with no proton", "Reduction of V(V) with only water's ligands, at a net charge of q, to V(IV), with no proton"], "method": {"solvent": "There are two models of the water, both inside a continuum. The fuller one gives each solute 12 explicit outer waters, beyond any that are bound to its centre. The other has no outer waters. The continuum has no hydrogen bonds, and hydrates small or highly charged ions too weakly, so without outer waters a reaction that neutralises charge is often too favourable by many powers of ten.", "structures": "The learned potential OrbMol-v2, with a cheap continuum and corrections from DFT, searched the number of bound waters, the donors, the protons' places, the shape and the conformation. The lowest forms were then relaxed in B3LYP-D4 by PySCF, in C-PCM water with SMD's radii, with def2-SVP on H to F, def2-TZVP on heavier atoms (less the main groups' f functions), and diffuse functions on N, chalcogens and halogens. They were ranked by their free energy in ωB97M-V, the main method, less 8 kJ/mol for each bound water, which is our estimate of its gain from outer waters. The lowest was given outer waters, as were any close second and any likely form with one or two more bound waters, which may last only among outer ones. The lowest of those was then taken, by that method and the potential's vibrations, or by DFT's own where those were in doubt. It's used in every method. The model with no outer waters uses the form from which that cluster was begun, which needn't be its own lowest. Except under its clusters, a species is described below as it is with no outer waters.", "outer_waters": "The learned potential searched about 250 arrangements of the outer waters on that form, and B3LYP-D4 relaxed the whole of the likeliest cluster in which the solute keeps its protons and ligands. Its vibrations are from one-sided differences of DFT's forces, less the potential's estimate of their anharmonic error. A solute X has the chemical potential of X(H₂O)₁₂, less that of (H₂O)₁₂ at a twelfth of the liquid's concentration. One minimum so stands for the liquid's many arrangements. Bound waters may come off as it relaxes, which leaves more than 12 outer ones, and those further ones are subtracted at water's own chemical potential. The solute's conformation isn't searched again among the waters, so it may keep an inner hydrogen bond that they would really open. A free ligand, or an ion with only water's ligands, usually has the mean of two or three independent searches. Any CCSD(T) value with outer waters is ωB97M-V's, plus what CCSD(T) changes in the reaction without them, in which each proton is for this counted as H₃O⁺ less H₂O. There is none if a species has another form among the waters.", "free_energies": "All methods share the terms for nuclear motion: a rigid rotor with B3LYP-D4's unscaled harmonic vibrations, from differences of its forces, with Grimme's free-rotor entropy for modes under about 100 cm⁻¹. Small imaginary wavenumbers, which waters' nearly free turns often give, count as real. The terms include the spin's multiplicity and the symmetry number, which for a complex and its clusters is that of its donors on the nearest ideal polyhedron, halved if it's chiral and its ligand isn't. A linear complex has the whole molecule's, if that is larger. Other forms, conformers and orbital degeneracy aren't counted. Solutes are at 1 mol/L, and water is the pure liquid.", "stand_ins": "So it searched again, with a closed-shell element standing in for the centre, for the outer waters of [VO(OH)₃], and for the forms and outer waters of [VO(OH)₃(H₂O)]⁻. DFT relaxed both results with the real element, and the second was taken if it was clearly lower or a new form.", "energies": "Final energies are single points by PySCF, in the def2-TZVPD basis with density fitting, in SMD's continuum of water at 25 °C, with SMD18's radii for Br and I and at least 2 Å for each metal. Elements past Kr have def2's scalar-relativistic core potentials, and there is no other relativity, no spin–orbit coupling and no counterpoise correction. The second continuum is C-PCM, with 1.2 times the van der Waals radii (1.32 Å for H, and at least 2.4 Å for metals) and no surface tensions. The values in a vacuum are on the same structures. There most ions with two or more negative charges don't bind their last electrons, which only the basis holds in. Open shells are unrestricted. Several fillings of the centre's open shell were tried where its levels lie close.", "water": "With outer waters, a water molecule's chemical potential is the step from (H₂O)₁₂ to (H₂O)₁₃, by the means of about 16 searches of each. Without them, it's that of one molecule in the continuum, at 55.34 mol/L.", "protons": "With outer waters, the proton's chemical potential is calculated, as the step from (H₂O)₁₂ to H⁺(H₂O)₁₂. Without them it isn't calculated: its hydration free energy is −1112.5 kJ/mol, which Tissandier and colleagues derived from measurements (as given by Kelly, Cramer and Truhlar, J. Phys. Chem. B 111, 408).", "electrons": "The electron is at the standard hydrogen electrode, with H₂ gas at 1 bar calculated in the same method.", "properties": "Charges, spins and Wiberg's bond orders are of ωB97M-V's orbitals in SMD, in intrinsic atomic orbitals that are built on the free atoms' Hartree–Fock orbitals. The frontier levels are that calculation's too, where the lowest empty one is often a diffuse state, and the dipole is about the centre of mass.", "tests": "Of 464 species that were searched again with twice the starts, 13 came out over 14 kJ/mol lower with outer waters, which is 2.5 powers of ten in a constant, and 13 as much higher. The largest fall was 25 kJ/mol. Of 925 searches of outer waters on ions that had several, 1 ended over 25 kJ/mol above their middle one, or the lower of two. Such a stray is left out, but wouldn't be noticed in a complex with a ligand, which nearly always has only one. In 189 reactions with no outer waters, ωB97M-V/def2-QZVPPD was 2.9 kJ/mol from the main method on average (4.2% of their free energies' mean size). In 189 reactions with no outer waters, ωB97M-V by Psi4 was 0.9 kJ/mol from the main method on average (1.3% of their free energies' mean size).", "runs": "The runs below include those on rival forms, whose warnings needn't apply to the forms that are used."}, "results": [{"model": "with 12 outer waters", "equation": "[VO(OH)₃] + H₂O + e⁻ ⇌ [VO(OH)₃(H₂O)]⁻", "known_error": "Against 76 potentials that were measured, or follow from measured constants, ωB97M-V's values with 12 outer waters were 0.20 V off on average (34% of their mean size), with a mean error of +0.12. The other methods' average misses were: PBE0-D3(BJ) 0.19, r²SCAN-D4 0.31, CCSD(T) 0.08 (on 12). Between like-charged cases that differ only in the ion or the ligand, the 104 changes were off by 35% of their measured mean size, and 96% of the 83 of 0.2 V or more had the right sign. Within one oxidation state, the 46 changes were off by 14% of their measured mean size, and 100% of the 35 of 0.2 V or more had the right sign. The check of ωB97M-V, whose marks were 0.3 V, 50% and 85%, was passed. For the 5 with this case's charges, the mean error was +0.05, with a standard deviation of 0.33. For the 47 with only water's ligands, the mean error was +0.14, with a standard deviation of 0.27. Too few have this ion to give an error for those.", "scatter": "Independent searches of one solute's outer waters scatter by about 6 kJ/mol, which here is a standard deviation of about 0.05 in the value.", "standard potential against the hydrogen electrode, in V": {"ωB97M-V": 0.51, "PBE0-D3(BJ)": 0.31, "r²SCAN-D4": -0.14}, "agreement": "The 3 methods differ in sign, and span 0.65, or 127% of ωB97M-V's value. They share the structures and the model of the water, whose errors aren't in that spread."}, {"model": "with no outer waters", "equation": "[VO(OH)₃] + H₂O + e⁻ ⇌ [VO(OH)₃(H₂O)]⁻", "known_error": "Against 76 potentials that were measured, or follow from measured constants, ωB97M-V's values with no outer waters were 0.47 V off on average (83% of their mean size), with a mean error of +0.43. The other methods' average misses were: PBE0-D3(BJ) 0.36, r²SCAN-D4 0.27, LC-ωPBE-D3(BJ) 0.44, CCSD(T) 0.29 (on 12). Between like-charged cases that differ only in the ion or the ligand, the 104 changes were off by 29% of their measured mean size, and 99% of the 83 of 0.2 V or more had the right sign. Within one oxidation state, the 46 changes were off by 18% of their measured mean size, and 100% of the 35 of 0.2 V or more had the right sign. The check of ωB97M-V, whose marks were 0.3 V, 50% and 85%, was missed. For the 5 with this case's charges, the mean error was +0.32, with a standard deviation of 0.23. For the 47 with only water's ligands, the mean error was +0.43, with a standard deviation of 0.37. Too few have this ion to give an error for those.", "standard potential against the hydrogen electrode, in V": {"ωB97M-V": 0.21, "PBE0-D3(BJ)": -0.14, "r²SCAN-D4": -0.53, "LC-ωPBE-D3(BJ)": -0.01}, "agreement": "The 4 methods differ in sign, and span 0.74, or 352% of ωB97M-V's value. They share the structures and the model of the water, whose errors aren't in that spread.", "in_another_continuum": {"ωB97M-V in C-PCM": 0.04}}], "free_energy's_parts_kJ_per_mol, with H₂ as the reductant": {"ωB97M-V energy in a vacuum": 1333.0, "ωB97M-V SMD solvation": -247.6, "the protons' cited hydration": -1112.5, "B3LYP-D4 nuclear motion, with spin and symmetry": 7.2, "total with no outer waters": -20.0, "ωB97M-V change to the model with outer waters": -29.4, "total with 12 outer waters": -49.3}, "species": [{"species": "[VO(OH)₃]", "spin": "singlet", "coordination_number": 4, "shape": "tetrahedral", "bonds_to_the_centre": [{"donor": "O", "B3LYP-D4_lengths_Å": [1.574], "ωB97M-V_bond_orders": [2.01]}, {"donor": "OH", "B3LYP-D4_lengths_Å": [1.775, 1.775, 1.775], "ωB97M-V_bond_orders": [0.94, 0.94, 0.94]}], "ωB97M-V_charges_e": {"V": 1.52, "OH, on average": -0.34, "O": -0.51}, "most_positive_proton": {"on": "O", "ωB97M-V_charge_e": 0.428, "B3LYP-D4_bond_length_Å": 0.973}, "ωB97M-V_levels_eV": {"highest filled": -11.411, "lowest empty": -0.117}, "ωB97M-V_dipole_D": 2.32, "ωB97M-V_SMD_solvation_energy_kJ_per_mol": -60.7, "B3LYP-D4_zero_point_energy_kJ_per_mol": 111.6, "symmetry_number": 3, "searched": {"relaxations by the learned potential": 264, "constitutions ranked by DFT": 13, "forms that DFT began to relax": 6}, "other_forms": [{"form": "[VO(OH)₃(H₂O)]", "spin": "singlet", "shape": "trigonal bipyramidal", "donors": {"OH": 3, "O": 1, "H₂O": 1}, "free_energy_above_it_with_no_outer_waters_kJ_per_mol": {"ωB97M-V": 16.4, "PBE0-D3(BJ)": 20.6, "r²SCAN-D4": 14.8, "LC-ωPBE-D3(BJ)": 21.4}}], "B3LYP-D4_harmonic_wavenumbers_cm⁻¹": "226 229 232 237 247 269 330 330 640 643 688 710 763 767 1072 3753 3755 3763", "B3LYP-D4_atoms_Å": "V 0.000 0.000 0.000; O -1.599 0.479 0.603; O 0.427 0.929 -1.197; O 1.176 0.135 1.323; O -0.073 -1.691 -0.534; H 1.948 0.723 1.248; H -2.083 1.223 0.205; H 0.140 -1.937 -1.451", "its_clusters_with_outer_waters": [{"hydrogen_bonds_given_to_the_outer_waters": 3, "hydrogen_bonds_taken_from_them": 4, "ωB97M-V_charge_on_them_e": 0.18, "B3LYP-D4_bonds_to_the_centre_Å": {"O": [1.592], "OH": [1.748, 1.755, 1.789]}, "ωB97M-V_chemical_potential_less_that_with_no_outer_waters_kJ_per_mol": 8.9}, {"hydrogen_bonds_given_to_the_outer_waters": 3, "hydrogen_bonds_taken_from_them": 4, "ωB97M-V_charge_on_them_e": 0.18, "B3LYP-D4_bonds_to_the_centre_Å": {"O": [1.594], "OH": [1.754, 1.756, 1.773]}, "ωB97M-V_chemical_potential_less_that_with_no_outer_waters_kJ_per_mol": 7.7}], "the_first_cluster's_B3LYP-D4_atoms_Å": "V 0.000 0.000 0.000; O -1.449 0.888 0.409; O 0.684 0.635 -1.290; O 1.165 0.087 1.355; O -0.410 -1.681 -0.295; H 1.993 0.647 1.257; H -1.676 1.781 -0.023; H 0.141 -2.255 -0.946; O -1.991 3.216 -0.624; H -1.191 3.778 -0.439; H -2.058 3.177 -1.591; O 3.398 1.471 0.905; H 3.891 0.767 0.402; H 3.958 1.712 1.659; O 2.196 3.062 -1.020; H 2.717 2.647 -0.296; H 1.647 2.317 -1.332; O -0.410 -3.398 1.927; H -0.565 -2.802 1.163; H -0.078 -2.783 2.621; O 0.480 -1.368 3.645; H 1.295 -1.570 4.130; H 0.765 -0.780 2.910; O 3.050 -1.540 -2.671; H 3.688 -1.986 -3.248; H 3.586 -1.194 -1.913; O 0.221 4.679 -0.058; H 0.321 4.753 0.903; H 0.983 4.116 -0.355; O 1.746 -4.433 0.623; H 1.987 -5.342 0.859; H 0.952 -4.199 1.171; O 4.388 -0.628 -0.460; H 4.022 -1.280 0.193; H 5.363 -0.769 -0.481; O 3.108 -2.139 1.384; H 2.719 -2.999 1.106; H 2.349 -1.526 1.422; O 7.129 -0.960 -0.603; H 7.599 -0.508 0.116; H 7.405 -1.887 -0.526; O 1.062 -3.188 -1.767; H 1.821 -2.633 -2.083; H 1.415 -3.738 -1.032"}, {"species": "[VO(OH)₃(H₂O)]⁻", "spin": "doublet", "spins_tried": ["doublet"], "ωB97M-V_⟨S²⟩": 0.759, "coordination_number": 5, "shape": "distorted trigonal bipyramidal", "opposite_each_other": ["H₂O and OH"], "bonds_to_the_centre": [{"donor": "O", "B3LYP-D4_lengths_Å": [1.633], "ωB97M-V_bond_orders": [1.76]}, {"donor": "OH", "B3LYP-D4_lengths_Å": [1.906, 1.907, 1.917], "ωB97M-V_bond_orders": [0.61, 0.61, 0.62]}, {"donor": "H₂O", "B3LYP-D4_lengths_Å": [2.188], "ωB97M-V_bond_orders": [0.23]}], "ωB97M-V_charges_e": {"V": 1.42, "OH, on average": -0.59, "O": -0.77, "H₂O": 0.13}, "ωB97M-V_spin_on_the_centre": 1.08, "most_positive_proton": {"on": "O", "ωB97M-V_charge_e": 0.429, "B3LYP-D4_bond_length_Å": 0.971}, "ωB97M-V_levels_eV": {"highest filled": -8.873, "lowest empty": 0.798}, "ωB97M-V_dipole_D": 6.25, "ωB97M-V_SMD_solvation_energy_kJ_per_mol": -339.2, "B3LYP-D4_zero_point_energy_kJ_per_mol": 174.5, "symmetry_number": 1, "searched": {"relaxations by the learned potential": 660, "constitutions ranked by DFT": 27, "forms that DFT began to relax": 20}, "other_forms": [{"form": "[VO(OH)₃]⁻", "spin": "doublet", "shape": "tetrahedral", "donors": {"OH": 3, "O": 1}, "free_energy_above_it_with_no_outer_waters_kJ_per_mol": {"ωB97M-V": 9.8, "PBE0-D3(BJ)": 3.6, "r²SCAN-D4": 10.6, "LC-ωPBE-D3(BJ)": 5.0}}], "B3LYP-D4_harmonic_wavenumbers_cm⁻¹": "96 114 157 203 228 245 268 281 284 318 348 360 440 502 547 556 585 678 703 816 933 1564 3745 3790 3796 3802 3820", "B3LYP-D4_atoms_Å": "V 0.000 0.000 0.000; O 0.943 -1.431 -0.857; O -1.513 -0.070 -0.610; O 0.203 -0.794 1.721; O 1.171 1.222 -0.879; O -0.336 1.768 1.244; H 0.774 -2.301 -0.466; H 0.565 -1.691 1.725; H 1.754 0.790 -1.521; H 0.276 2.488 1.022; H -0.193 1.582 2.187", "its_clusters_with_outer_waters": [{"hydrogen_bonds_given_to_the_outer_waters": 5, "hydrogen_bonds_taken_from_them": 8, "ωB97M-V_charge_on_them_e": -0.37, "B3LYP-D4_bonds_to_the_centre_Å": {"O": [1.632], "OH": [1.925, 1.927, 1.937], "H₂O": [2.086]}, "ωB97M-V_chemical_potential_less_that_with_no_outer_waters_kJ_per_mol": -20.0}, {"hydrogen_bonds_given_to_the_outer_waters": 5, "hydrogen_bonds_taken_from_them": 7, "ωB97M-V_charge_on_them_e": -0.31, "B3LYP-D4_bonds_to_the_centre_Å": {"O": [1.638], "OH": [1.909, 1.93, 1.933], "H₂O": [2.086]}, "ωB97M-V_chemical_potential_less_that_with_no_outer_waters_kJ_per_mol": -17.2}, {"hydrogen_bonds_given_to_the_outer_waters": 5, "hydrogen_bonds_taken_from_them": 6, "ωB97M-V_charge_on_them_e": -0.28, "B3LYP-D4_bonds_to_the_centre_Å": {"O": [1.616], "OH": [1.928, 1.939, 1.956], "H₂O": [2.098]}, "ωB97M-V_chemical_potential_less_that_with_no_outer_waters_kJ_per_mol": -20.1}], "the_first_cluster's_B3LYP-D4_atoms_Å": "V 0.000 0.000 0.000; O 0.575 -1.828 -0.287; O -1.327 0.170 -0.935; O -0.465 -0.494 1.804; O 1.601 0.545 -0.919; O 0.110 1.921 0.804; H 0.068 -2.452 0.271; H -0.688 -1.440 1.884; H 1.993 -0.094 -1.547; H 0.686 2.542 0.297; H 0.279 2.087 1.775; O 1.800 3.160 -0.968; H 2.651 3.432 -0.592; H 1.871 2.169 -1.093; O 0.411 -2.663 -2.783; H 0.556 -3.621 -2.791; H 0.473 -2.392 -1.815; O 1.878 -0.103 3.217; H 1.043 -0.338 2.742; H 2.532 0.004 2.486; O -2.916 2.440 -0.968; H -2.356 1.631 -0.961; H -3.597 2.258 -1.632; O -2.280 -1.923 -2.458; H -2.032 -1.123 -1.938; H -1.404 -2.278 -2.729; O 3.567 0.141 0.998; H 2.889 0.436 0.342; H 3.652 -0.810 0.772; O -1.889 0.963 3.520; H -2.074 0.402 4.288; H -1.411 0.370 2.871; O 0.535 2.317 3.428; H -0.348 1.946 3.663; H 1.136 1.538 3.500; O 3.172 -2.407 -0.091; H 2.183 -2.246 -0.101; H 3.292 -3.327 0.184; O -1.140 -3.274 1.451; H -1.870 -3.442 0.800; H -0.885 -4.142 1.796; O -3.053 -3.614 -0.457; H -3.941 -3.341 -0.181; H -2.811 -2.998 -1.198; O 2.947 -1.370 -2.712; H 3.225 -1.814 -1.883; H 2.110 -1.829 -2.937"}], "run_times": ["a search by a learned potential (OrbMol-v2, with a cheap continuum), with single points by B3LYP-D4 in C-PCM water in PySCF, 3 runs (3 to 14 atoms): 18 to 107 s each on 8 vCPUs (AMD EPYC).", "relaxation of the likeliest forms by B3LYP-D4 in C-PCM water, in PySCF, 2 runs (3 to 11 atoms): 17 to 209 s each on 4 vCPUs (AMD EPYC).", "a search by a learned potential (OrbMol-v2, with a cheap continuum), with single points and forces by B3LYP-D4 in C-PCM water in PySCF, 3 runs (14 to 17 atoms): 146 to 225 s each on 8 vCPUs (AMD EPYC, Intel Xeon).", "vibrations by B3LYP-D4 in C-PCM water, in PySCF, 6 runs (2 to 11 atoms): 5 to 298 s each on 4 vCPUs (AMD EPYC, Intel Xeon).", "def2-TZVPD single points in PySCF, in four functionals in SMD water, and in ωB97M-V also in C-PCM and a vacuum, 11 runs (2 to 11 atoms): 5 to 295 s each on 4 vCPUs (AMD EPYC, Intel Xeon).", "a search for forms with more bound waters by a learned potential (OrbMol-v2, with a cheap continuum), with single points by B3LYP-D4 in C-PCM water in PySCF, 2 runs (14 to 17 atoms): 50 to 71 s each on 8 vCPUs (AMD EPYC).", "a search of outer waters by a learned potential (OrbMol-v2, with a cheap continuum), 7 runs (44 to 47 atoms): 428 to 1,060 s each on 32 vCPUs (AMD EPYC, Intel Xeon).", "relaxation with outer waters by B3LYP-D4 in C-PCM water, in PySCF, 14 runs (44 to 47 atoms): 418 to 1,333 s each on 16 vCPUs (AMD EPYC, Intel Xeon).", "a search of outer waters by a learned potential (OrbMol-v2, with a cheap continuum), with a closed-shell stand-in for the centre, 7 runs (44 to 47 atoms): 632 to 1,350 s each on 32 vCPUs (AMD EPYC, Intel Xeon).", "def2-TZVPD single points in PySCF, in three functionals in SMD water, 7 runs (44 to 47 atoms): 749 to 1,316 s each on 16 vCPUs (AMD EPYC, Intel Xeon).", "vibrations with outer waters by B3LYP-D4 in C-PCM water, in PySCF, 8 runs (44 to 47 atoms): 1,427 to 2,196 s each on 32 vCPUs (AMD EPYC).", "relaxation of the likeliest forms by B3LYP-D4 in C-PCM water, in PySCF, 5 runs (11 to 14 atoms): 126 to 360 s each on 8 vCPUs (AMD EPYC).", "a search by a learned potential (OrbMol-v2, with a cheap continuum and a closed-shell stand-in for the centre), with single points and forces by B3LYP-D4 in C-PCM water in PySCF, 2 runs (11 to 14 atoms): 134 to 176 s each on 8 vCPUs (AMD EPYC, Intel Xeon).", "relaxation by B3LYP-D4 in C-PCM water, in PySCF (2 atoms): 17 s on 4 vCPUs (AMD EPYC)."]}